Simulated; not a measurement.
{"formula": "Tl2GaPuBr6", "space_group": "P2_1/c", "property": "relaxed structure and formation energy", "method": {"name": "r²SCAN+U (U = 1 eV on Pu)", "program": "dft", "known_error": "On 18 oxides and halides of Np and Pu in our tests, each left out of the fit of its elements' energies, it missed measured formation enthalpies by 0.04 eV per atom on average, but, partly against estimated enthalpies, it put some halides 0.05 to 0.27 too low."}, "notes": ["A learned potential took the relaxation's first steps, and DFT finished it. No distortion of lower symmetry was looked for, except any that an order of spins or orbitals brings, so the crystal may be unstable against one.", "The values with spin–orbit coupling rest on a further run, with no atom moved and the spins started along c. All the others leave it out.", "The hull is built from a list of measured and predicted phases of these elements, in the same method. Most of those were relaxed by a learned potential and then loosely by DFT, which in a few left the potential's cell as it was.", "The energies of the metals with a U, and of O₂, F₂ and Cl₂, each have a shift that is fitted to measured formation enthalpies.", "The density takes Pu's mass number as 244.", "A label such as Br1 counts that element's sites, in the structure's order.", "Our list of phases has no other structure of this formula, so none was compared.", "The moments on plutonium are the spins alone, without the orbital moment, which opposes the spin and is usually as large or larger. The real moments on plutonium, and their order, may be quite different, or they may vanish. With five 5f electrons plutonium's real moment is about 1 μB at most, and with six it is zero, so a larger spin here doesn't mean a larger real moment.", "Plutonium has no stable isotope, so this crystal is radioactive.", "The formation energy isn't corrected for spin–orbit coupling.", "In our tests on NpO₂ and PuO₂, the gap in r²SCAN+U was 0.9 to 1.4 eV too narrow (against the measured gaps in McCleskey et al., J. Appl. Phys. 113, 013515, 2013).", "r²SCAN+U can choose the wrong magnetic order, or give one to a crystal that really has none."], "caution": "Some of these results are doubtful; see the notes after them.", "values": {"formation_energy_eV_per_atom": -1.301, "energy_above_hull_meV_per_atom": 59, "band_gap_eV": 1.71, "gap_is_direct": false, "least_direct_gap_eV": 1.76, "density_g_per_cm3": 5.64, "volume_Å3_per_atom": 35.41, "magnetic_order": "ferromagnetic", "kind_of_order_is_decided_in_this_method": false, "net_moment_μB_per_formula_unit": 5.0, "band_gap_with_spin_orbit_eV": 1.69, "dimensions_of_bonding": 3, "is_polar": false, "nearest_neighbours_Å": {"Pu–Br": 2.87, "Ga–Br": 3.09, "Tl–Br": 3.28}, "neighbours": {"Tl": "7 Br at 3.28 to 3.65 Å [1 more Br at 4.09 Å]", "Ga": "6 Br (2 at 3.09, 2 at 3.11 and 2 at 3.12 Å) [GaBr₆ octahedron, angles 84 to 96°]", "Pu": "6 Br (2 at 2.87, 2 at 2.88 and 2 at 2.90 Å) [PuBr₆ octahedron]", "Br1": "1 Pu at 2.88 Å, 1 Ga at 3.12 Å and 3 Tl (1 at 3.33, 1 at 3.59 and 1 at 3.65 Å)", "Br2": "1 Pu at 2.90 Å, 1 Ga at 3.11 Å and 2 Tl at 3.41 and 3.51 Å", "Br3": "1 Pu at 2.87 Å, 1 Ga at 3.09 Å and 2 Tl at 3.28 and 3.35 Å"}, "lowest_mixture_of_other_formulas": [{"formula": "Tl2PuBr5", "space_group": "Pnma", "share_of_atoms": 0.6, "formation_energy_eV_per_atom": -1.531, "structure_is_from": "Alexandria"}, {"formula": "TlGaBr3", "space_group": "P2_1/c", "share_of_atoms": 0.25, "formation_energy_eV_per_atom": -0.975, "structure_is_from": "Alexandria"}, {"formula": "PuBr3", "space_group": "C2/m", "share_of_atoms": 0.1, "formation_energy_eV_per_atom": -1.983, "structure_is_from": "the Materials Project"}, {"formula": "Ga", "share_of_atoms": 0.05}], "energy_above_that_mixture_meV_per_atom": 59}, "structure": {"cell": {"a": 7.566, "b": 8.428, "c": 13.095, "beta": 121.98}, "sites": [["Tl", "4e", 0.2012, 0.0942, 0.7416], ["Ga", "2a", 0, 0, 0], ["Pu", "2d", 0.5, 0, 0.5], ["Br", "4e", 0.134, 0.1744, 0.4491], ["Br", "4e", 0.2713, 0.7032, 0.4358], ["Br", "4e", 0.3888, 0.0414, 0.255]], "relaxed_in": "r²SCAN+U (U = 1 eV on Pu)", "before_relaxation": {"source": "a calculated one from the Alexandria database", "space_group": "P2_1/c", "cell": {"a": 7.725, "b": 8.411, "c": 13.422, "beta": 123}, "sites": [["Tl", "4e", 0.2075, 0.0842, 0.7407], ["Ga", "2a", 0, 0, 0], ["Pu", "2d", 0.5, 0, 0.5], ["Br", "4e", 0.1435, 0.1834, 0.4462], ["Br", "4e", 0.2637, 0.7092, 0.4371], ["Br", "4e", 0.3826, 0.0433, 0.258]]}}, "notes_on_the_results": {"notes": ["Through its 7 Br, Tl shares a face with 1 Ga, edges with 3 Tl, 1 Ga and 3 Pu, and corners with 4 Tl, 2 Ga and 1 Pu. Through its 6 Br, Ga shares faces with 2 Tl, edges with 2 Tl, and corners with 4 Tl and 6 Pu. Through its 6 Br, Pu shares edges with 6 Tl, and corners with 2 Tl and 6 Ga.", "The formation energy is relative to hcp Tl, α-Ga, Pu's fitted energy and solid Br₂.", "The magnetic order is undecided, since the lowest states are too close to rank with confidence. The spins lie 7.6 Å or more apart and hardly couple, so they would be paramagnetic at all but the lowest temperatures.", "Occupations of the f shells' natural orbitals, out of 1 for each spin, with U = 1 eV on Pu: Pu, majority 1.00 × 3, 0.99 × 2, 0.08, 0.07 and minority 0.04 × 2, 0.03, 0.01 × 3, 0.00. These 5f orbitals are found without spin–orbit coupling, which would mix them, so the real states are combinations of them.", "The electrons with a U may settle in several states, and this is the lowest that a search found in this cell.", "The band gap is indirect, from the zone-boundary point k = (0, 0.5, 0.5) to the zone-boundary point k = (0.5, 0.5, −0.5). Both edges of the gap belong to the majority spin. The least direct gap within one spin lies at the zone-boundary point k = (0, 0.5, 0.5). Here k is in the reciprocal axes of the conventional cell."]}, "run_times": {"relaxation_and_ground_state": ["The learned potential PET-OMat, first guess at the structure, which DFT may not use (20 atoms): 13 s on 4 vCPUs (AMD EPYC).", "r²SCAN+U single point, 10 runs (spin-polarised): from 11 s (20 atoms, 18 k-points, light settings) to 5.4 min (20 atoms, 18 k-points) on 16 vCPUs, summing to 8.7 min.", "r²SCAN+U single point, 3 runs (20 atoms, spin-polarised, light settings): from 43 s (8 k-points) to 1.7 min (16 k-points) on 4 vCPUs (Intel Xeon), summing to 3.5 min.", "r²SCAN+U search for the lowest filling of the orbitals, 2 runs (20 atoms, 4 k-points, spin-polarised, light settings): 48 s to 2.5 min each on 4 vCPUs (Intel Xeon).", "r²SCAN+U relaxation, 3 runs (20 atoms, spin-polarised): from 3.2 min (60 k-points, 2 steps) to 6.0 min (18 k-points, 10 steps) on 16 vCPUs, summing to 13 min.", "r²SCAN+U single point with band energies, 3 runs (20 atoms, spin-polarised): from 22 s (12 k-points, bands at 14 k-points) to 2.5 min (60 k-points, bands at 46 k-points) on 16 vCPUs, summing to 4.8 min.", "r²SCAN+U+SOC single point with band energies (20 atoms, 12 k-points, bands at 14 k-points): 3.5 min on 16 vCPUs (AMD EPYC).", "Together these used 8.4 vCPU-hours."]}}